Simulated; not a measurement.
{"formula": "Mg6ScS8", "space_group": "Fm-3m", "property": "Bader charges", "method": {"name": "r²SCAN, with Bader's analysis of the density", "program": "our DFT code", "known_error": "In our tests on over 100 crystals, our DFT code's and VASP's mean charges of an element differed by 0.01 e in the median, and by about 0.3 e at most, in perchlorates, where our DFT code's match a calculation with all the electrons."}, "notes": ["Sites are numbered by element in the order of the structure's list, and are given only where an element's atoms differ by 0.05 e or more.", "A Bader charge is not an oxidation state: in a salt it's usually smaller, and in an alloy it also counts how the atoms share the space.", "Our own script averages the atoms' charges, and gives any maximum of the density on a bond between two like atoms of a non-metal or metalloid to those atoms.", "Electrons between the atoms, as in an electride, count as an atom's unless the density has a maximum there."], "structure": {"cell": {"a": 10.395}, "sites": [["Mg", "24d", 0, 0.25, 0.25], ["Sc", "4a", 0, 0, 0], ["S", "8c", 0.25, 0.25, 0.25], ["S", "24e", 0.2464, 0, 0]], "relaxed_in": "r²SCAN", "starting_structure": "a calculated one from the Alexandria database"}, "values": {"mean_charges_e": {"Mg": 1.71, "Sc": 1.85, "S": -1.51}, "charges_of_unlike_sites_e": {"S1": -1.67, "S2": -1.46}, "mean_basin_volumes_Å3": {"Mg": 5.6, "Sc": 9.7, "S": 29.6}}, "ground_state": {"method": "r²SCAN", "program": "our DFT code", "energy_above_hull_meV_per_atom": 91, "magnetic_order": "none"}, "notes_on_the_results": {"notes": ["The remaining notes are on the crystal's structure and ground state.", "The ground state's Fermi level lies about 0.2 eV below a gap of about 3.1 eV, with 1 hole between them for every 15 atoms."]}, "run_times": {"this_property": ["Our DFT code, r²SCAN single point with Bader charges (15 atoms, 7×7×7 k-mesh): 17 s on 4 vCPUs (Intel Xeon)."]}}